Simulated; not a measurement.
{"formula": "AgInGeTe4", "space_group": "I-4", "property": "point defect", "of": {"defect": "Ge on In's site"}, "method": {"name": "r²SCAN+rVV10 supercell at one k-point, searched from several starting structures in PBEsol, corrected for its size, and set against HSE06's band edges", "program": "VASP 6.6.1, with our DFT code for the band edges and the permittivity, and pydefect 0.10.1 for the correction"}, "notes": ["Charges from +1 to −1 were calculated, in a supercell of 56 atoms whose images lie 12.3 Å apart. There, at one mean-value k-point, away from Γ, VASP relaxed eleven defect structures with PBEsol, and then, with r²SCAN+rVV10, the best at each charge that the defect held. A relaxation stops, often at its first step in the second functional, once it is predicted to gain under 4 meV more in the first or 8 meV in the second, and that gain is counted. One that runs out of steps may have up to 50 meV left. The size correction (after Kumagai and Oba) uses a static permittivity of 13.3 to 14.3 by axis.", "The remaining notes are on the crystal's structure and ground state.", "r²SCAN+rVV10 puts Cu's and Ag's filled d levels too high, so such a compound's gap is typically 0.6 to 1.1 eV too narrow, and can close.", "With spin–orbit coupling a gap in r²SCAN+rVV10 is usually too narrow, so it needn't be nearer the real one than the gap without."], "caution": "Some of these results are doubtful; see the notes after them.", "structure": {"cell": {"a": 6.145, "c": 11.901}, "sites": [["Ag", "2a", 0, 0, 0], ["In", "2c", 0, 0.5, 0.25], ["Ge", "2b", 0, 0, 0.5], ["Te", "8g", 0.2054, 0.2677, 0.6329]], "relaxed_in": "r²SCAN+rVV10", "starting_structure": "a guess, made by putting other elements into another crystal's structure, and relaxing or resizing it with learned potentials"}, "values": {"host_band_gap_eV": 1.35, "stable_charges": [1, 0, -1], "transition_levels": [{"charges": "+1/0", "above_valence_band_eV": 0.76, "below_conduction_band_eV": 0.58}, {"charges": "0/-1", "above_valence_band_eV": 0.84, "below_conduction_band_eV": 0.51}], "formation_energy_with_fermi_level_at_valence_band_top_eV": {"+1": -0.36, "0": 0.41, "-1": 1.25}, "formation_energy_with_fermi_level_in_mid_gap_eV": 0.32, "growth_for_these_energies": {"favours_the_defect": "most", "chemical_potentials_from_elements_at_0_K_eV": {"Ge": -0.14, "In": -1.27}, "in_equilibrium_with": ["elemental Te", "solid Ag₈GeTe₆ (structure by analogy)", "solid GeTe from Alexandria"]}, "opposite_growth": {"chemical_potentials_from_elements_at_0_K_eV": {"Ge": -0.23, "In": -1.1}, "in_equilibrium_with": ["elemental Te", "solid AgInTe₂ from the Materials Project", "solid InGeTe₃ (structure by analogy)"], "adds_to_formation_energy_eV": 0.27}, "unpaired_electrons": {"+1": 0, "0": 1, "-1": 0}, "capture_of_a_carrier": {"charge_before": 0, "captures": "hole", "zero_phonon_line_eV": 0.76, "relaxation_energy_eV": 0.27, "mean_phonon_energy_meV": 13, "huang_rhys_factor": 20.7, "classical_barrier_to_nonradiative_capture_eV": 0.23, "emission_peak_if_radiative_eV": 0.5, "emission_width_at_300_K_eV": 0.28}}, "ground_state": {"method": "r²SCAN+rVV10", "program": "our DFT code", "energy_above_hull_meV_per_atom": 0, "magnetic_order": "none"}, "notes_on_the_results": {"notes": ["Aligned by the mean electrostatic potential, HSE06's valence-band top lies 0.22 eV below r²SCAN+rVV10's, and its conduction-band bottom 0.20 eV above r²SCAN+rVV10's, whose gap is 0.93 eV with the supercell's settings. These values leave out spin–orbit coupling, which narrows the ground state's gap by 0.24 eV. Unless it is said below, a deep level stays put while those edges move, so its depth changes by that edge's shift.", "At a charge of +1, it has 4 Te at 2.65 Å, where In had 4 Te at 2.82 Å. At a charge of 0, with one unpaired electron and 76% of the atoms' spin on four Te and one Ge, it has 4 Te at 2.73 to 2.79 Å, where In had 4 Te at 2.82 Å. At a charge of −1, it has 4 Te at 2.77 to 2.92 Å, where In had 4 Te at 2.82 Å, and lies 0.4 Å off the site.", "At a charge of 0 the defect can capture a hole from the valence-band top, which frees 0.76 eV. The atoms then move, by 4.7 amu^½ Å in mass-weighted distance, and give 0.27 eV to phonons, so the emission peaks at 0.50 eV. By the forces that set off that motion, the phonons' mean energy is 13 meV, and so the Huang–Rhys factor is 21. That makes the band 0.14 eV wide at half its height in the cold, and 0.28 eV at 300 K. The two states' parabolas cross 0.23 eV up, which is the classical barrier to capture without light. Any error in HSE06's gap passes into these energies. Stiff modes rule the phonons' mean energy, so the Huang–Rhys factor is a lower bound. In our tests in GaN, this method's emission peaks were 0.15 to 0.9 eV too low.", "Not every starting structure settled in the search for a distortion that traps an electron at a charge of +1, so a lower state at a charge of 0 may have been missed.", "With the Fermi level less than 0.36 eV above the valence-band top, or less than 0.10 eV below the conduction-band bottom, its energy is below zero, so it would form until it had pushed the Fermi level back.", "The charge 0 is stable by only 0.04 eV, which is within this method's error, so it may not be stable at all. Only the nearest neighbours are listed, so longer bonds may be left out."], "on_the_method": {"known_error": "This sort of defect wasn't checked systematically, but donors' levels deeper than 0.1 eV were 0.4 eV from measured ones on average, and anion vacancies' 0.6 eV; formation energies were 0.5 eV off for Schottky and Frenkel pairs, nearly all in halides, and a like calculation of neutral oxygen vacancies was 0.8 eV off."}}, "run_times": {"this_property": ["Our DFT code, r²SCAN single point, 2 runs (7 atoms): 10 s (4×4×4 k-mesh) and 28 s (200 k-points) on 4 vCPUs (AMD EPYC).", "Our DFT code, r²SCAN single point with band energies, 2 runs (7 atoms, 5×5×5 k-mesh): 14 s (bands at 6 k-points) and 27 s (bands at 87 k-points) on 4 vCPUs (AMD EPYC).", "Our DFT code, HSE06 single point with band energies (7 atoms, 75 k-points, bands at 2 k-points): 72 s on 16 vCPUs (AMD EPYC).", "Our DFT code, HSE06 single point (7 atoms, 75 k-points): 80 s on 16 vCPUs (AMD EPYC).", "Our DFT code, r²SCAN single point with band energies (7 atoms, 75 k-points, bands at 4 k-points): 8 s on 4 vCPUs (AMD EPYC).", "Our DFT code, r²SCAN DFPT Γ-point phonons, permittivity and Born charges with their ground state (7 atoms, 5×5×5 k-mesh, 7×7×7 k-mesh for the density and further k-points of its own for the field's response): 2.8 min on 16 vCPUs (AMD EPYC).", "pydefect, finite-size charge corrections, 12 runs: 2 to 3 s each on 4 vCPUs (Intel Xeon), summing to 28 s.", "Its runs, timed or not, include those on the perfect crystal, and any on an element, but not those behind its hull of competing phases."]}}